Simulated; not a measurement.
{"formula": "Mg2InSn2", "space_group": "P4/mbm", "property": "orbital make-up of the electronic states", "method": {"name": "r²SCAN, with Löwdin's projections of the states", "program": "our DFT code", "known_error": "In our tests on 61 crystals, our DFT code and VASP agreed within 0.05 eV on a centre and 1 point on a share nine times in ten, but another choice of orbitals often changes a share by 10 to 60% of itself, and typically moves a centre by 0.1 eV, or by 0.3 for an early metal's d and 0.7 for a metal's p."}, "notes": ["Our DFT code projects the states on free atoms' orbitals, made orthogonal by Löwdin's method, and our own script averages over energy, so counts and shares are approximate.", "A shell's centre is the mean energy of the middle 80% of its filled states, over all its element's atoms, and its marks are the means around their 10% and 90% points. Its count includes its share of the bonds, so a formally empty shell has one too.", "Energies are from the Fermi level, and states are counted down to −17 eV. A shell may have gaps between its marks, so its centre is a mean and needn't be a level. Weight in a distant band can pull a mark far out, and the centre too.", "Densities of states are of both spins, and are converged to about 5%, except beside narrow peaks and in dips. Those at the Fermi level are averaged over about 0.1 eV, so beside a steep edge they take in its tail.", "The rest of the states lies in shells that aren't named, such as most elements' outer s, or in no orbital, as between the atoms. Most metals' empty p shells aren't projected on, so their neighbours' counts and shares take in part of that weight.", "These states are calculated without spin–orbit coupling, which would split In 5p and Sn 5p.", "The remaining notes are on the crystal's structure and ground state.", "r²SCAN puts grey tin, the reference for Sn, about 0.1 eV per atom too far below white tin, the metal (against the real difference in Mehl et al., arXiv:2010.07168). So a metal's formation energy can be about 0.1 eV too high for each Sn atom, as our fit to measured intermetallics also finds, with a wide scatter. That changes its energy above the hull only where elemental Sn is a competing phase."], "caution": "The crystal's structure or ground state is in some doubt; see the notes after the results.", "values": {"filled_shells": {"In 5s": {"electrons_per_atom": 1.6, "centre_eV": -4.36, "lower_mark_eV": -7.3, "upper_mark_eV": -1.1}, "In 5p": {"electrons_per_atom": 1.7, "centre_eV": -3.48, "lower_mark_eV": -8.5, "upper_mark_eV": -0.7}, "Sn 5s": {"electrons_per_atom": 1.7, "centre_eV": -7.12, "lower_mark_eV": -9.4, "upper_mark_eV": -2.5}, "Sn 5p": {"electrons_per_atom": 3.3, "centre_eV": -2.77, "lower_mark_eV": -6.4, "upper_mark_eV": -0.6}}, "states_at_the_fermi_level_per_eV_per_atom": 0.34, "mean_states_per_eV_per_atom_in_ranges_from_the_fermi_level": {"−1.5 to 0 eV": 0.42, "−0.3 to 0 eV": 0.35, "0 to 0.3 eV": 0.36, "0 to 1.5 eV": 0.45}, "shares_at_the_fermi_level_percent": {"Sn 5p": 56, "In 5p": 13, "In 5s": 7, "Sn 5s": 6, "the rest": 18}, "states_at_the_fermi_level_per_eV_per_atom_of_its_element": {"In 5s": 0.11, "In 5p": 0.22, "Sn 5s": 0.05, "Sn 5p": 0.47}}, "structure": {"cell": {"a": 8.868, "c": 3.19}, "sites": [["Mg", "4g", 0.1307, 0.6307, 0], ["In", "2a", 0, 0, 0], ["Sn", "4h", 0.3339, 0.8339, 0.5]], "relaxed_in": "r²SCAN", "starting_structure": "a calculated one from the Alexandria database"}, "ground_state": {"method": "r²SCAN", "program": "our DFT code", "energy_above_hull_meV_per_atom": 137, "magnetic_order": "none"}, "notes_on_the_results": {"notes": ["Within 1.5 eV of the Fermi level the density of states, per eV and atom and averaged over about 0.1 eV, is highest (0.54) at +1.45 eV. Within 1.5 eV of the Fermi level it is lowest (0.32) at +0.05 eV.", "The remaining notes are on the crystal's structure and ground state.", "Another structure of this formula, one from Alexandria in space group P4/mbm too but with its atoms arranged differently, lies 48 meV per atom below the crystal."]}, "run_times": {"this_property": ["Our DFT code, r²SCAN single point with density of states (10 atoms, 176 k-points, 1,344-point k-mesh for the density of states): 21 s on 16 vCPUs (AMD EPYC)."]}}